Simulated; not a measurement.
{"formula": "Ba3TiS5", "space_group": "I4/mcm", "property": "point defect", "of": {"defect": "Cl on S's site", "site": ["S", "4c", 0, 0, 0]}, "method": {"name": "r²SCAN+rVV10 supercell at one k-point, searched from several starting structures in PBEsol, corrected for its size, and set against HSE06's band edges", "program": "VASP 6.6.1, with our DFT code for the band edges and the permittivity, and pydefect 0.10.1 for the correction", "known_error": "Twenty donors' levels were 0.15 eV from measured ones on average, but the seven deeper than 0.1 eV were 0.4 off and the worst 1.4; formation energies were 0.5 eV off for Schottky and Frenkel pairs, nearly all in halides, and a like calculation of neutral oxygen vacancies was 0.8 eV off."}, "notes": ["Charges from +1 to −1 were calculated, in a supercell of 72 atoms whose images lie 11.9 Å apart. There, at one mean-value k-point, away from Γ, VASP relaxed eleven defect structures with PBEsol, and then, with r²SCAN+rVV10, the best at each charge that the defect held. A relaxation stops, often at its first step in the second functional, once it is predicted to gain under 4 meV more in the first or 8 meV in the second, and that gain is counted. One that runs out of steps may have up to 50 meV left. The size correction (after Kumagai and Oba) uses a static permittivity of 14 to 24 by axis. Of two sites it is on the one that is lowest at a charge of +1, by 1.30 eV in PBEsol. Its other charges were started only there, and on another site its levels may differ.", "Only the nearest neighbours are listed, so longer bonds may be left out.", "The remaining notes are on the crystal's structure and ground state.", "The gap in r²SCAN+rVV10 is typically 20 to 30% too narrow, by our tests."], "caution": "Some of these results are doubtful; see the notes after them.", "values": {"host_band_gap_eV": 2.21, "stable_charges": [1, 0], "transition_levels": [{"charges": "+1/0", "above_valence_band_eV": 2.11, "below_conduction_band_eV": 0.1, "kind": "shallow donor"}], "formation_energy_with_fermi_level_at_valence_band_top_eV": {"+1": -1.73, "0": 0.38}, "formation_energy_with_fermi_level_in_mid_gap_eV": -0.63, "growth_for_these_energies": {"favours_the_defect": "most", "chemical_potentials_from_elements_at_0_K_eV": {"Cl": -3.05, "S": -1.9}, "in_equilibrium_with": ["solid BaS from the Materials Project", "solid BaCl₂ from the Materials Project", "solid TiS from the Materials Project"]}}, "structure": {"cell": {"a": 8.421, "c": 13.869}, "sites": [["Ba", "4a", 0, 0, 0.25], ["Ba", "8h", 0.1612, 0.6612, 0], ["Ti", "4b", 0, 0.5, 0.25], ["S", "4c", 0, 0, 0], ["S", "16l", 0.1492, 0.6492, 0.3478]], "relaxed_in": "r²SCAN+rVV10", "starting_structure": "a measured one from the Crystallography Open Database"}, "ground_state": {"method": "r²SCAN+rVV10", "program": "our DFT code", "energy_above_hull_meV_per_atom": 0, "magnetic_order": "none"}, "notes_on_the_results": {"notes": ["Aligned by the mean electrostatic potential, HSE06's valence-band top lies 0.33 eV below r²SCAN+rVV10's, and its conduction-band bottom 0.26 eV above r²SCAN+rVV10's, whose gap is 1.61 eV with the supercell's settings. Unless it is said below, a deep level stays put while those edges move, so its depth changes by that edge's shift.", "The level (+1/0) is shallow: no deeper state of its electron was found by a search that began in PBEsol, and a hydrogen-like model with a calculated band mass of 2 free-electron masses binds it by roughly 0.1 eV.", "At a charge of +1, it has 6 Ba at 3.24 to 3.69 Å and 8 S at 3.78 Å, where S had 6 Ba at 3.16 to 3.47 Å and 8 S at 3.84 Å.", "At a charge of −1 the extra electrons spread widely from each of the search's usual starting structures that settled in PBEsol, whose conduction band lies too low. So four distorted starting structures were relaxed again at a k-point where that band lies 0.29 eV higher. None gave a settled structure with those electrons localised in the gap. A DX centre isn't ruled out.", "Cl₂ is taken as no richer than at 1000 K and 1 bar, and all else is at 0 K. With the Fermi level less than 1.73 eV above the valence-band top its energy is below zero, so it would form until it had pushed the Fermi level back."]}, "run_times": {"this_property": ["Our DFT code, r²SCAN single point, 2 runs (18 atoms): 11 s (3×3×3 k-mesh) and 15 s (75 k-points) on 4 vCPUs (AMD EPYC).", "Our DFT code, r²SCAN single point with band energies (18 atoms, 3×3×3 k-mesh, bands at 38 k-points): 11 s on 16 vCPUs (AMD EPYC).", "Our DFT code, r²SCAN single point with band energies, 2 runs (18 atoms): 17 s (75 k-points, bands at 4 k-points) and 19 s (3×3×3 k-mesh, bands at 17 k-points) on 4 vCPUs (AMD EPYC).", "Our DFT code, HSE06 single point with band energies (18 atoms, 3×3×3 k-mesh, bands at 3 k-points): 1.9 min on 16 vCPUs (AMD EPYC).", "Our DFT code, r²SCAN DFPT Γ-point phonons, permittivity and Born charges with their ground state (18 atoms, 32 k-points, further k-points of its own for the field's response): 56 s on 16 vCPUs (AMD EPYC).", "pydefect, finite-size charge corrections, 10 runs: 2 to 3 s each on 4 vCPUs (AMD EPYC), summing to 25 s.", "Its runs, timed or not, include those on the perfect crystal, and any on an element, but not those behind its hull of competing phases."]}}